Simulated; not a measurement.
{"formula": "V3RuIr2", "space_group": "P4/mmm", "property": "plasma frequency and Fermi velocity", "method": {"name": "r²SCAN", "program": "The DFT code and BoltzTraP2 26.3.1", "known_error": "In our tests on 28 metals, its plasma frequencies missed the measured ones by 13% in the median and were mostly too high, most of all in the magnets Fe and FeSn, at 1.7 and 2.6 times the measured."}, "notes": ["BoltzTraP2 interpolated the bands from 546 irreducible k-points. The sums over the Fermi surface are at 300 K, without spin–orbit coupling. The plasma frequency is Drude's, unscreened. All electrons are taken to have one mean free path λ, which isn't calculated. Correlations that make electrons heavier are left out.", "These are the figures of the magnetic order that is given, and can change much with that order.", "The remaining notes are on the crystal's structure and ground state.", "r²SCAN can give a metal moments that are too large, or that the real one lacks, and can choose the wrong order."], "values": {"plasma_frequency_eV": 5.78, "rms_fermi_velocity_1e5_m_per_s": 4.55, "resistivity_times_mean_free_path_1e-16_ohm_m2": 7.18, "lowest_plasma_frequency_eV": 4.18, "highest_plasma_frequency_eV": 6.43, "resistivity_times_mean_free_path_along_best_axis_1e-16_ohm_m2": 5.63, "resistivity_times_mean_free_path_along_worst_axis_1e-16_ohm_m2": 16.0}, "structure": {"cell": {"a": 2.789, "c": 10.53}, "sites": [["V", "1a", 0, 0, 0], ["V", "2g", 0, 0, 0.3393], ["Ru", "1d", 0.5, 0.5, 0.5], ["Ir", "2h", 0.5, 0.5, 0.1722]], "relaxed_in": "r²SCAN", "starting_structure": "a calculated one from the Alexandria database"}, "ground_state": {"method": "r²SCAN", "program": "dft", "energy_above_hull_meV_per_atom": 86, "magnetic_order": "antiferromagnetic"}, "notes_on_the_results": {"notes": ["The plasma frequency is 6.43 eV in the ab plane and 4.18 along c, with a root mean square of 5.78. On their own k-mesh, these sums have 0.84 states per eV and atom at the Fermi level.", "The resistivity times λ is 5.63 × 10⁻¹⁶ Ω m² in the ab plane and 16.0 along c, with a harmonic mean of 7.18."]}, "run_times": {"this_property": ["r²SCAN single point with band energies, 5 runs (6 atoms, 1,296 k-points, spin-polarised): from 14 s (bands at 98 k-points) to 32 s (bands at 320 k-points) on 16 vCPUs, summing to 97 s.", "BoltzTraP2, band interpolation and Boltzmann transport, 3 runs (6 atoms, 22 bands): from 24 s (255 irreducible k-points) to 28 s (546 irreducible k-points) on 4 vCPUs (AMD EPYC), summing to 78 s.", "Together these used 31 vCPU-minutes."]}}